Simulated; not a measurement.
{"formula": "Hg3Se2Cl2", "space_group": "I2_13", "property": "point defect", "of": {"defect": "Cr on Hg's site"}, "method": {"name": "HSE06 supercell at one k-point, with the atoms held where r²SCAN+rVV10 left them after a search in PBEsol, and corrected for its size", "program": "VASP 6.6.1, with our DFT code for the band gap and the permittivities, and pydefect 0.10.1 for the correction", "known_error": "Twelve levels of V to Ni in five semiconductors, none an oxide or halide, lay 0.2 eV too near the valence band on average and up to 0.75."}, "notes": ["Charges from +4 to 0 were calculated, in a supercell of 56 atoms whose images lie 12.8 Å apart. There, at one mean-value k-point, away from Γ, VASP relaxed 30 defect structures with PBEsol, and then, with r²SCAN+rVV10, the best at each charge that the defect held. A relaxation stops, often at its first step in the second functional, once it is predicted to gain under 4 meV more in the first or 8 meV in the second, and that gain is counted. One that runs out of steps may have up to 50 meV left. The size correction (after Kumagai and Oba) uses a static permittivity of 14.2.", "Where Cr has a partly filled d or f shell, its levels are less sure, since its structures and spins come from semilocal functionals, and a hybrid too can misplace such a shell.", "Only the nearest neighbours are listed, so longer bonds may be left out.", "The remaining notes are on the crystal's structure and ground state.", "The gap in r²SCAN+rVV10 is typically 20 to 30% too narrow, by our tests."], "caution": "Some of these results are doubtful; see the notes after them.", "values": {"host_band_gap_eV": 2.89, "stable_charges": [1, 0], "further_charges_may_be_stable": true, "transition_levels": [{"charges": "+1/0", "above_valence_band_eV": null, "below_conduction_band_eV": null}]}, "structure": {"cell": {"a": 9.058}, "sites": [["Hg", "12b", 0.3084, 0, 0.25], ["Se", "8a", 0.2768, 0.2768, 0.2768], ["Cl", "8a", 0.0189, 0.0189, 0.0189]], "relaxed_in": "r²SCAN+rVV10", "starting_structure": "a measured one from the Crystallography Open Database"}, "ground_state": {"method": "r²SCAN+rVV10", "program": "our DFT code", "energy_above_hull_meV_per_atom": 0, "magnetic_order": "none"}, "notes_on_the_results": {"notes": ["VASP then ran HSE06 on five of the defect's structures and on the perfect cell, with the atoms held. Those are the states that were stable in r²SCAN or might become so, with any other spin that lay lowest in PBEsol but that neither of the two could hold, and the hybrid hasn't tested any other charge. The valence-band top is the perfect cell's highest level, moved by r²SCAN's step from its k-point to the true top, and the gap of 2.9 eV is HSE06's by our DFT code. These values leave out spin–orbit coupling, which narrows the ground state's gap by 0.02 eV.", "As the Fermi level rises through the gap, the defect's charge goes from +1 to 0. (+1/0) isn't settled: at a charge of 0, a further electron may well be held like the one before it, but this method can't show by how much. It isn't known whether the defect can turn negative.", "Counting from the valence-band top, the study from r²SCAN+rVV10's energies, in the same gap, has (+1/0) not settled.", "At a charge of +1, with three unpaired electrons and 92% of the atoms' spin on one Cr, it has 4 Cl at 2.38 to 2.41 Å and 2 Se at 2.61 Å, where Hg had 2 Se at 2.54 Å and 2 Cl at 2.90 Å, and lies 0.4 Å off the site, and 4 Cl atoms have moved 0.6 to 0.8 Å towards the defect's site.", "In HSE06 some of the charge is in a band at a charge of +4, +3 and 0, so those are left out.", "These further numbers aren't settled. A state at a charge of 0 isn't counted, since some of the charge is in a band. If it is counted, then by HSE06's own states, at +4, +3, +2, +1 and 0, (+1/0) lies 0.39 eV inside the conduction band. The energy of so spread an electron depends on the cell. At its one k-point, the perfect crystal's lowest empty level lies 0.53 eV above the conduction-band bottom, and the electron gains up to 0.09 eV by exchange with itself.", "HSE06 often makes so wide a gap too narrow, by a few tenths of an eV or, in the widest, by over 2 eV, so levels may lie further from one edge or both than is given, and one just inside the true gap may be missed."]}, "run_times": {"this_property": ["Our DFT code, r²SCAN single point, 2 runs (14 atoms): 10 s (3×3×3 k-mesh) and 23 s (5×5×5 k-mesh) on 4 vCPUs (Intel Xeon).", "Our DFT code, r²SCAN single point with band energies, 2 runs (14 atoms, 3×3×3 k-mesh): 20 s (bands at 9 k-points) and 23 s (bands at 22 k-points) on 4 vCPUs (Intel Xeon).", "Our DFT code, HSE06 single point with band energies (14 atoms, 3×3×3 k-mesh, bands at 1 k-point): 30 s on 16 vCPUs (AMD EPYC).", "Our DFT code, r²SCAN single point with band energies (14 atoms, 4×4×4 k-mesh, bands at 4 k-points): 19 s on 4 vCPUs (Intel Xeon).", "Our DFT code, r²SCAN DFPT Γ-point phonons, permittivity and Born charges with their ground state (14 atoms, 4×4×4 k-mesh, further k-points of its own for the field's response): 45 s on 16 vCPUs (AMD EPYC).", "pydefect, finite-size charge corrections, 34 runs: 2 to 3 s each on 4 vCPUs, summing to 77 s.", "Its runs, timed or not, include those on the perfect crystal, and the semilocal search for the defect's structures."]}}